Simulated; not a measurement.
{"property": "formation energy and charge levels of a defect in a 2D semiconductor or insulator", "host": "monolayer MoS₂ (2H)", "formula": "MoS2", "defect": "Al on a site of S", "symbol": "Al_S", "series": ["Atoms on a site of S, in monolayer MoS₂, with what is put in changing", "Monolayers with Al on the site of an anion, with the host changing"], "method": "Plane-wave PAW DFT in our DFT code, on a free-standing monolayer that repeats only in its plane, with no symmetry and no vibrations. r²SCAN+rVV10 made 96 rough relaxations in a cell of 48 sites at one k-point, from different sites, remade bonds, random moves and net spins, and from the lowest neutral shapes among 120 relaxations in the learned potential PET-MAD and in another. r²SCAN+rVV10 relaxed the lowest few at each charge in the main cell of 108 sites at Γ, and HSE06, which has no dispersion here, relaxed the lowest few of those, and each charge's shape at the next. r²SCAN+rVV10 also tried HSE06's lowest. rev-vdW-DF2 relaxed only r²SCAN+rVV10's lowest, or failing that HSE06's. Each of these three functionals has its own lattice, which is held. Forces were brought under 0.025 eV/Å. The charges from −2 to +2 were tried. The screened hybrid is a single point on HSE06's structure. It is r²SCAN with a share of exact exchange that follows the sheet's calculated screening, from 6% at short range to 100% at long range. Spin–orbit coupling is only in the values that name it, which are single points with any moment along the normal. Each listed charge's lowest state in the main cell was tested by our DFT code's search for lower electronic states. A charged cell is corrected to a lone defect by our own form of the dielectric-slab correction (after Komsa and others, Phys. Rev. X 4, 031044), with r²SCAN+rVV10's static polarisabilities and the far atoms' potentials.", "lab_check_and_known_error": "This kind missed its lab check for levels, sites and ionisation energies, and passed it for the type of doping. The levels were measured by tunnelling in Mo and W dichalcogenides on substrates, while these sheets are free, and are themselves uncertain by 0.1 to 0.35 eV. With spin–orbit shifts added, HSE06's one-electron levels missed 21 measured depths by 0.30 eV on average (14% of the gap, against a mark of 10%), mostly by being shallower, and ordered 87% of clearly different pairs rightly. Its charge transition levels missed 12 by 0.29 eV (15%), the screened hybrid's by 0.27 (14%), and both ordered only 55% rightly. HSE06 had the measured type of doping in 24 of 26 cases, and the site, shape or spin in 10 of 14, some of them measured on thicker crystals, and two hosts' ionisation energies missed by 3% on average. Before doubtful measurements were set aside those were 25 of 29, 10 of 15 and, for three hosts, 6%. No formation energy was checked against a measurement. In r²SCAN+rVV10, and mostly in Mo and W dichalcogenides, a cell about twice as large moved formation energies and levels by 0.02 eV on average (under 1% of the mean energy or gap), though a shallow carrier's can move by 0.2. In that functional VASP repeated 49 formation energies to 0.02 eV on average (0.7% of their mean size), and 99 levels to under 0.01 eV (0.3% of the gap). In 59 cases from across this kind, a search with three times the starts found an HSE06 state that was over 0.1 eV lower (4% of a typical gap) at 10 of 195 charges, by up to 0.85 eV, though at none in a Mo or W dichalcogenide.", "definitions": "A defect counts as named while its guests stay near their sites and no other atom leaves its own by most of a bond. Other defects of the same atoms, such as swaps, weren't searched in full. Charge transition levels are thermodynamic, between the lowest shapes and spins found at each charge, and include the weakly screened energy of charging a sheet in vacuum. Of the band gaps, only the screened hybrid's and G₀W₀'s have that energy too, so a level just beyond another method's edge (a negative depth) can be inside a free sheet's gap. The screened hybrid's depths can be a few tenths of an eV too large, as its gap is mostly wider than G₀W₀'s and lacks spin–orbit coupling. A substrate or a dielectric would narrow the gap, and make donors and acceptors shallower. A carrier spreads over the cell if its mean weight on the outer half of the atoms is over 60% of that on all. A charge that is only such a carrier isn't counted, and a method that doesn't hold a charge has no value for its levels. A defect that is positive at mid-gap acts as a donor, and one that is negative as an acceptor, while a neutral one may still be a deep trap. There two charges are given where a level lies within 0.1 eV, and a neutral defect's spread carrier counts as given up. The screening length is 2π times the in-plane polarisability. One-electron levels are Kohn–Sham eigenvalues above that method's valence band, aligned by the far atoms with no charge correction. They're among the ten bands on either side of the last filled one, less those that spread over the cell. Without spin or spin–orbit coupling each holds two electrons. HSE06's solid reservoirs have r²SCAN+rVV10's cells, which are scaled to its own minimum unless they hold layers, chains or molecules. In a limit that is rich in one of the host's elements, the monolayer sets the other's, and no further compound is considered. A method in which the monolayer is unstable against its elements has no such limits. Heights count from the bent sheet, and nearest atoms are in Å from the defect's middle, with z along the normal. Moments are Hirshfeld's. A small v is a vacancy.", "notes": ["In HSE06 the level to the charge +2 lies well inside the valence band, and isn't listed."], "host_values": {"lattice_constants_Å": {"HSE06": [3.15], "r²SCAN+rVV10": [3.172], "rev-vdW-DF2": [3.17]}, "bonds_in_HSE06_Å": {"Mo–S": [2.39]}, "band_gap_eV": {"HSE06": 2.22, "screened hybrid": 2.75, "r²SCAN+rVV10": 1.77, "rev-vdW-DF2": 1.73, "r²SCAN+rVV10 with spin–orbit coupling": 1.73, "G₀W₀ from r²SCAN, on HSE06's structure": 2.49}, "valence_band_from_the_vacuum_eV": {"HSE06": -6.38, "screened hybrid": -6.66, "r²SCAN+rVV10": -6.16, "rev-vdW-DF2": -6.16, "r²SCAN+rVV10 with spin–orbit coupling": -6.12}, "static_screening_length_in_r²SCAN+rVV10_Å": 42.2, "formation_energy_eV_per_formula_unit": {"HSE06": -2.92, "r²SCAN+rVV10": -2.78, "rev-vdW-DF2": -2.68}}, "formation_energy_when_neutral_eV": {"from fcc Al and α-S": {"HSE06": 3.56, "r²SCAN+rVV10": 3.74, "rev-vdW-DF2": 3.62}, "on the two limits": "They are lower bounds, since a guest's own compounds with the host's elements may form first, which can raise them by several eV.", "Mo-rich, with Al from fcc Al": {"HSE06": 2.1, "r²SCAN+rVV10": 2.35, "rev-vdW-DF2": 2.29}, "S-rich, with Al from fcc Al": {"HSE06": 3.56, "r²SCAN+rVV10": 3.74, "rev-vdW-DF2": 3.62}}, "charge_with_the_Fermi_level_at_mid_gap": {"HSE06": "0", "screened hybrid": "0", "r²SCAN+rVV10": "0", "rev-vdW-DF2": "0"}, "charges_stable_within_the_gap": {"HSE06": [1, 0, -1], "screened hybrid": [1, 0, -1]}, "charge_transition_levels": [{"transition": "(+1/0)", "from_the_vacuum_eV": {"HSE06": -5.99, "screened hybrid": -5.93, "r²SCAN+rVV10": -5.93, "rev-vdW-DF2": -5.95, "r²SCAN+rVV10 with spin–orbit coupling": -5.93}, "above_the_valence_band_eV": {"HSE06": 0.39, "screened hybrid": 0.72, "r²SCAN+rVV10": 0.23, "rev-vdW-DF2": 0.21, "r²SCAN+rVV10 with spin–orbit coupling": 0.19}, "below_the_conduction_band_eV": {"HSE06": 1.84, "screened hybrid": 2.03, "r²SCAN+rVV10": 1.54, "rev-vdW-DF2": 1.52, "r²SCAN+rVV10 with spin–orbit coupling": 1.53}}, {"transition": "(0/-1)", "from_the_vacuum_eV": {"HSE06": -4.81, "screened hybrid": -4.7, "r²SCAN+rVV10": -4.81, "rev-vdW-DF2": -5.0, "r²SCAN+rVV10 with spin–orbit coupling": -4.81}, "above_the_valence_band_eV": {"HSE06": 1.56, "screened hybrid": 1.96, "r²SCAN+rVV10": 1.35, "rev-vdW-DF2": 1.16, "r²SCAN+rVV10 with spin–orbit coupling": 1.32}, "below_the_conduction_band_eV": {"HSE06": 0.66, "screened hybrid": 0.8, "r²SCAN+rVV10": 0.42, "rev-vdW-DF2": 0.57, "r²SCAN+rVV10 with spin–orbit coupling": 0.41}}, {"transition": "(-1/-2)", "from_the_vacuum_eV": {"HSE06": -3.7, "screened hybrid": -3.81, "r²SCAN+rVV10": -3.82, "rev-vdW-DF2": -3.79, "r²SCAN+rVV10 with spin–orbit coupling": -3.83}, "above_the_valence_band_eV": {"HSE06": 2.68, "screened hybrid": 2.85, "r²SCAN+rVV10": 2.34, "rev-vdW-DF2": 2.37, "r²SCAN+rVV10 with spin–orbit coupling": 2.3}, "below_the_conduction_band_eV": {"HSE06": -0.46, "screened hybrid": -0.1, "r²SCAN+rVV10": -0.57, "rev-vdW-DF2": -0.64, "r²SCAN+rVV10 with spin–orbit coupling": -0.57}}], "agreement_of_the_methods": "HSE06, r²SCAN+rVV10 and rev-vdW-DF2 agree on the sign of the formation energy from the elements, and span 0.18 eV, or 5% of the largest. HSE06, screened hybrid, r²SCAN+rVV10 and rev-vdW-DF2 agree on its charge at mid-gap. From the vacuum, the 4 functionals' (+1/0) levels span 0.06 eV, or 3% of HSE06's gap. From the vacuum, the 4 functionals' (0/-1) levels span 0.30 eV, or 14% of HSE06's gap. From the vacuum, the 4 functionals' (-1/-2) levels span 0.12 eV, or 5% of HSE06's gap.", "states": [{"charge": 1, "method": "HSE06", "net_spin_μB": 2, "structure": "One Al lies 0.57 Å outwards and 0.72 Å sideways from a site of S, with 2 S at 2.53 Å and 3 Mo at 2.74 (×2) and 3.25 Å.", "largest_moments_μB": ["Al 0.66", "Mo 0.54", "Mo 0.54", "Mo -0.07"], "Bader_charges_e": ["Al +1.05"], "one_electron_levels_in_the_gap_eV": {"HSE06": ["0.13: up, filled, 64% on Mo, 31% on S, 6% on Al", "1.31: up, empty, 65% on Mo, 28% on S, 7% on Al", "1.41: down, empty, 64% on Mo, 29% on S, 8% on Al", "1.49: down, empty, 63% on Mo, 28% on S, 9% on Al", "1.77: down, empty, 40% on Al, 37% on Mo, 23% on S"], "r²SCAN+rVV10 with spin–orbit coupling": ["0.16: filled", "0.83: empty", "0.91: empty", "0.98: empty", "1.41: empty"]}, "charge_correction_eV": 0.8, "nearest_atoms": ["Al 0.00 0.00 2.07", "Mo 0.00 -2.48 -0.04", "Mo 1.60 0.17 -0.14", "Mo -1.60 0.17 -0.14", "S -1.54 1.93 1.53", "S 1.54 1.93 1.53", "S 1.56 -3.38 1.52", "S -1.56 -3.38 1.52", "S 3.11 -0.72 1.48", "S -3.11 -0.72 1.48", "S 0.00 -0.72 -1.64", "Mo 0.00 2.89 -0.03"], "next_states_found": [{"higher_by_eV": {"HSE06": 0.07}, "net_spin_μB": 0, "structure": "One Al lies 1.40 Å outwards and 0.81 Å sideways from a site of S, with 2 S at 2.76 Å and 1 Mo at 3.18 Å. From it, that site's other neighbours are 2 Mo at 3.76 Å."}, {"higher_by_eV": {"HSE06": 0.16}, "net_spin_μB": 0, "structure": "One Al lies 0.58 Å outwards and 0.74 Å sideways from a site of S, with 2 S at 2.52 Å and 3 Mo at 2.73 (×2) and 3.28 Å. Its moments are opposed (a broken-symmetry state), so this isn't a true gap between multiplets."}]}, {"charge": 0, "method": "HSE06", "net_spin_μB": 3, "structure": "One Al lies 0.46 Å outwards from a site of S, with 3 Mo at 2.75 Å.", "largest_moments_μB": ["Al 0.81", "Mo 0.58", "Mo 0.58", "Mo 0.58"], "Bader_charges_e": ["Al +0.82"], "one_electron_levels_in_the_gap_eV": {"HSE06": ["0.04: up, filled, 45% on Al, 31% on Mo, 23% on S", "0.20 (×2): up, filled, 61% on Mo, 31% on S, 9% on Al", "1.63 (×2): down, empty, 60% on Mo, 27% on S, 13% on Al", "2.12: down, empty, 45% on Al, 33% on Mo, 22% on S"], "r²SCAN+rVV10 with spin–orbit coupling": ["0.03: filled", "0.23 (×2): filled", "1.09 (×2): empty"]}, "nearest_atoms": ["Al 0.00 0.00 1.95", "Mo -1.59 0.91 -0.11", "Mo -0.01 -1.82 -0.11", "Mo 1.58 0.91 -0.11", "S 1.54 -2.68 1.50", "S -1.55 2.68 1.50", "S 3.09 0.00 1.50", "S -3.10 0.00 1.50", "S 1.54 2.68 1.50", "S -1.56 -2.68 1.50", "S -0.01 0.00 -1.63"], "next_states_found": [{"higher_by_eV": {"HSE06": 0.2}, "net_spin_μB": 1, "structure": "One Al lies 0.44 Å outwards and 0.14 Å sideways from a site of S, with 3 Mo at 2.70 (×2) and 2.84 Å. Its moments are opposed (a broken-symmetry state), so this isn't a true gap between multiplets."}, {"higher_by_eV": {"HSE06": 0.29}, "net_spin_μB": 1, "structure": "One Al lies 0.10 Å outwards and 0.11 Å sideways from a site of S, with 3 Mo at 2.48 and 2.56 (×2) Å."}]}, {"charge": -1, "method": "HSE06", "net_spin_μB": 0, "structure": "One Al lies on a site of S, with 3 Mo at 2.48 Å.", "Bader_charges_e": ["Al +1.51"], "one_electron_levels_in_the_gap_eV": {"HSE06": ["0.04: filled, 57% on Mo, 43% on S", "0.51 (×2): filled, 59% on Mo, 27% on S, 14% on Al", "2.05: empty, 50% on Al, 27% on Mo, 22% on S"], "r²SCAN+rVV10 with spin–orbit coupling": ["0.06 (×2): filled", "0.53 (×4): filled", "1.55 (×2): empty"]}, "charge_correction_eV": 0.7, "nearest_atoms": ["Al 0.00 0.00 1.49", "Mo -0.01 -1.92 -0.07", "Mo 1.66 0.96 -0.08", "Mo -1.67 0.96 -0.07", "S -0.01 0.00 -1.50", "S 1.57 -2.72 1.53", "S 3.14 0.00 1.53", "S -3.15 0.00 1.53", "S -1.58 2.73 1.53", "S 1.57 2.73 1.53", "S -1.58 -2.73 1.53"], "next_states_found": [{"higher_by_eV": {"HSE06": 0.09}, "net_spin_μB": 2, "structure": "One Al lies 0.34 Å outwards and 0.12 Å sideways from a site of S, with 3 Mo at 2.63, 2.69 and 2.71 Å."}, {"higher_by_eV": {"HSE06": 0.17}, "net_spin_μB": 0, "structure": "One Al lies 0.31 Å outwards and 0.18 Å sideways from a site of S, with 3 Mo at 2.62 (×2) and 2.75 Å. Its moments are opposed (a broken-symmetry state), so this isn't a true gap between multiplets."}]}, {"charge": -2, "method": "HSE06", "net_spin_μB": 1, "structure": "One Al lies 0.23 Å outwards from a site of S, with 3 Mo at 2.62 Å.", "largest_moments_μB": ["Al 0.63", "Mo 0.06", "Mo 0.06", "Mo 0.06"], "Bader_charges_e": ["Al +1.12"], "one_electron_levels_in_the_gap_eV": {"HSE06": ["0.16: up, filled, 57% on Mo, 42% on S", "0.99 (×2): up, filled, 61% on Mo, 27% on S, 13% on Al", "1.13: up, filled, 58% on Al, 24% on Mo, 18% on S", "0.16: down, filled, 57% on Mo, 42% on S", "1.10 (×2): down, filled, 61% on Mo, 26% on S, 13% on Al"], "r²SCAN+rVV10 with spin–orbit coupling": ["0.06 (×2): filled", "0.17 (×2): filled", "0.99 (×3): filled", "1.06 (×2): filled"]}, "charge_correction_eV": 3.07, "nearest_atoms": ["Al 0.00 0.00 1.74", "Mo -1.61 0.93 -0.10", "Mo 0.00 -1.86 -0.10", "Mo 1.61 0.93 -0.10", "S -1.55 2.69 1.51", "S 1.55 -2.69 1.51", "S 3.11 0.00 1.51", "S 1.55 2.69 1.51", "S -3.11 0.00 1.51", "S -1.55 -2.69 1.51", "S 0.00 0.00 -1.59"]}], "lowest_neutral_shapes_of_the_search": [{"method": "r²SCAN+rVV10, roughly, in the small cell", "above_the_lowest_eV": 0.0, "net_spin_μB": 3, "structure": "One Al lies 0.45 Å outwards from a site of S, with 3 Mo at 2.75 Å."}, {"method": "r²SCAN+rVV10, roughly, in the small cell", "above_the_lowest_eV": 0.28, "net_spin_μB": 1, "structure": "One Al lies 0.14 Å outwards and 0.08 Å sideways from a site of S, with 3 Mo at 2.52 and 2.59 (×2) Å."}, {"method": "r²SCAN+rVV10, roughly, in the small cell", "above_the_lowest_eV": 0.39, "net_spin_μB": 1, "structure": "One Al lies 0.94 Å outwards and 0.50 Å sideways from a site of S, with 2 Mo at 3.04 and 3.06 Å. From it, that site's other neighbours are 1 Mo at 3.38 Å."}], "run_times": ["r²SCAN+rVV10 single point in our DFT code (48 atoms): 16 s on 4 vCPUs (AMD EPYC).", "r²SCAN+rVV10 rough relaxations of the search, up to eight in turn, in our DFT code, 22 runs (48 atoms): 62 to 2,365 s each on 4 vCPUs (AMD EPYC, Intel Xeon).", "relaxations with a learned potential, and not DFT (48 atoms): 5 s on one shared H100.", "relaxations with the learned potential PET-MAD, and not DFT (48 atoms): 133 s on 16 vCPUs (AMD EPYC).", "r²SCAN+rVV10 single point in our DFT code, 7 runs (108 atoms): 25 to 81 s each on 16 vCPUs (AMD EPYC).", "r²SCAN+rVV10 relaxation in our DFT code, 13 runs (108 atoms): 43 to 552 s each on 16 vCPUs (AMD EPYC, Intel Xeon).", "HSE06 single point in our DFT code (108 atoms): 13 s on one H200.", "HSE06 relaxation in our DFT code, 13 runs (108 atoms): 14 to 25 s each on one H200.", "HSE06 relaxation in our DFT code, 5 runs (108 atoms): 12 to 21 s each on one H100.", "HSE06 relaxation in our DFT code (108 atoms): 289 s on 16 vCPUs (AMD EPYC).", "HSE06 search for a lower electronic state in our DFT code, 4 runs (108 atoms): 28 to 35 s each on one H200.", "HSE06 search for a lower electronic state in our DFT code, 4 runs (108 atoms): 29 to 38 s each on one H100.", "r²SCAN+rVV10 search for a lower electronic state in our DFT code, 7 runs (108 atoms): 156 to 758 s each on 16 vCPUs (AMD EPYC, Intel Xeon).", "screened hybrid single point in our DFT code (108 atoms): 22 s on one H200.", "screened hybrid single point with a search for a lower electronic state in our DFT code, 3 runs (108 atoms): 66 to 75 s each on one H200.", "rev-vdW-DF2 single point in our DFT code (108 atoms): 21 s on 16 vCPUs (AMD EPYC).", "rev-vdW-DF2 relaxation with a search for a lower electronic state in our DFT code, 5 runs (108 atoms): 53 to 172 s each on 16 vCPUs (AMD EPYC, Intel Xeon).", "r²SCAN+rVV10 spin–orbit single point in our DFT code (108 atoms): 10 s on one H200.", "r²SCAN+rVV10 spin–orbit single point with a search for a lower electronic state in our DFT code, 4 runs (108 atoms): 17 to 29 s each on one H200.", "screened hybrid single point with a search for a lower electronic state in our DFT code (108 atoms): 33 s on one H100.", "screened hybrid single point with a search for a lower electronic state in our DFT code (108 atoms): 4,533 s on 32 vCPUs (Intel Xeon).", "r²SCAN+rVV10 spin–orbit single point with a search for a lower electronic state in our DFT code (108 atoms): 437 s on 32 vCPUs (AMD EPYC)."]}